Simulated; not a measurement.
{"formula": "RuS2", "space_group": "Pa-3", "property": "point defect", "of": {"defect": "F on S's site"}, "method": {"name": "DD-RSH-CAM supercell at one k-point, with the atoms held where r²SCAN left them after a search in PBEsol, and corrected for its size", "program": "VASP 6.6.1, with our DFT code for the band gap and the permittivities, and pydefect 0.10.1 for the correction", "known_error": "Seventeen donors' levels were 0.19 eV from measured ones on average, but the six deeper than 0.1 eV were 0.4 off and the worst 1.7."}, "notes": ["Charges from +1 to −1 were calculated, in a supercell of 48 atoms whose images lie 9.8 Å apart. There, at one mean-value k-point, away from Γ, VASP relaxed eight defect structures with PBEsol, and then, with r²SCAN, the best at each charge that the defect held. A relaxation stops, often at its first step in the second functional, once it is predicted to gain under 4 meV more in the first or 8 meV in the second, and that gain is counted. One that runs out of steps may have up to 50 meV left. The size correction (after Kumagai and Oba) uses a static permittivity of 17.5.", "VASP then ran DD-RSH-CAM on three of the defect's structures and on the perfect cell, with the atoms held. Those are the states that were stable in r²SCAN or might become so, and the hybrid hasn't tested any other charge. The valence-band top is the perfect cell's highest level, moved by r²SCAN's step from its k-point to the true top, and the gap of 1.6 eV is DD-RSH-CAM's by our DFT code. DD-RSH-CAM's share of exact exchange falls from 100% at short range to 7% at long range, which is the inverse of the crystal's electronic permittivity, and is half way between at 0.3 Å. Where a band edge is made of d levels whose shell isn't full, DD-RSH-CAM's gap can be far too wide: by 1 to 3 eV in the monoxides from MnO to NiO (Liu et al., 2020, J. Phys.: Condens. Matter 32, 015502). In our tests it is 0.7 eV too wide in TiO₂, whose shell is empty, and in LiCoO₂, whose cobalt has no moment, it is 6.5 eV where HSE06 gives 4.2.", "Only the nearest neighbours are listed, so longer bonds may be left out."], "structure": {"cell": {"a": 5.632}, "sites": [["Ru", "4a", 0, 0, 0], ["S", "8c", 0.3879, 0.3879, 0.3879]], "relaxed_in": "r²SCAN", "starting_structure": "a measured one from the Crystallography Open Database"}, "values": {"host_band_gap_eV": 1.65, "stable_charges": [1, 0], "transition_levels": [{"charges": "+1/0", "above_valence_band_eV": 0.96, "below_conduction_band_eV": 0.69}]}, "ground_state": {"method": "r²SCAN", "program": "our DFT code", "energy_above_hull_meV_per_atom": 0, "magnetic_order": "none"}, "notes_on_the_results": {"notes": ["As the Fermi level rises through the gap, the defect's charge goes from +1 to 0. (+1/0) lies 0.96 eV above the valence-band top and 0.69 eV below the conduction-band bottom. No negative state was found to be stable in the gap (though the crossing (0/−1) lies only 0.11 eV inside the conduction band).", "Counting from the valence-band top, the study from r²SCAN's energies, in HSE06's gap of 1.7 eV, has (+1/0) at 1.20 eV. That puts (+1/0) 0.54 eV below HSE06's conduction-band bottom.", "At a charge of +1, it has 3 Ru at 2.31 to 2.37 Å and 1 S at 2.54 Å, where S had 1 S at 2.19 Å and 3 Ru at 2.36 Å. At a charge of 0, with one unpaired electron and 41% of the atoms' spin on one S, it has 3 Ru at 2.31 to 2.35 Å and 1 S at 2.62 Å, where S had 1 S at 2.19 Å and 3 Ru at 2.36 Å, and lies 0.3 Å off the site.", "The remaining notes are on the crystal's structure and ground state.", "An estimate puts this formula's other structure higher. It rests on a stored DFT result in ABINIT's r²SCAN, shifted by a fit to the scale of our DFT code's r²SCAN. Only the shift depends on a structure that a learned potential relaxed.", "At its size, the gap in r²SCAN is typically 20 to 40% too narrow, by our tests, and can be under half the real one."]}, "run_times": {"this_property": ["Our DFT code, r²SCAN DFPT permittivity and Born charges with their ground state (12 atoms, 128 k-points, further k-points of its own for the field's response): 13 s on 16 vCPUs (AMD EPYC).", "Our DFT code, RPA@r²SCAN dielectric matrix at one q-point with its ground state (12 atoms, 4 k-points, 745 empty bands, 150 eV screening cutoff): 8 s on 16 vCPUs (AMD EPYC).", "Our DFT code, DD-RSH-CAM single point (12 atoms, 5×5×5 k-mesh): 35 s on 16 vCPUs (AMD EPYC).", "Our DFT code, DD-RSH-CAM's screened stand-in single point with band energies (12 atoms, 5×5×5 k-mesh, bands at 3 k-points): 57 s on 16 vCPUs (AMD EPYC).", "Our DFT code, r²SCAN single point (12 atoms, 54 k-points): 6 s on 4 vCPUs (AMD EPYC).", "Our DFT code, HSE06 single point with band energies (12 atoms, 5×5×5 k-mesh, bands at 3 k-points): 54 s on 16 vCPUs (AMD EPYC).", "Our DFT code, r²SCAN single point with band energies (12 atoms, 5×5×5 k-mesh, bands at 4 k-points): 6 s on 4 vCPUs (AMD EPYC).", "Our DFT code, r²SCAN DFPT Γ-point phonons, permittivity and Born charges with their ground state (12 atoms, 128 k-points, further k-points of its own for the field's response): 30 s on 16 vCPUs (AMD EPYC).", "pydefect, finite-size charge corrections, 10 runs: 2 to 3 s each on 4 vCPUs, summing to 27 s.", "Its runs, timed or not, include those on the perfect crystal, and the semilocal search for the defect's structures."]}}